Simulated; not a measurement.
{"formula": "Sr4OCl6", "space_group": "P6_3mc", "property": "surface energy and band edges", "of": {"face": "(2 1 -3 0)", "termination": "Cl, with Cl (out of SrOCl) at 0.32 Å, Cl at 0.43 Å, half a plane of Sr at 0.70 Å, Sr at 1.30 Å, 2 Cl at 1.78 Å, half a plane of Sr at 1.96 Å, SrO (out of SrOCl) at 2.39 Å and Cl at 2.80 Å beneath it as cut"}, "method": {"name": "r²SCAN+rVV10 on a slab, with HSE06 for the band edges that are marked so", "program": "dft", "known_error": "In our tests on ten faces, ionisation energies were on average 0.4 eV off in HSE06 and 0.8 in r²SCAN, and up to 1.1 and 1.7 too low (MgO), and seven faces' affinities 0.3 and 0.4 eV off on average, and up to 0.9 and 1.2; the surface energy is untested."}, "notes": ["The band edges are the crystal's own, and leave out the face's states in the gap.", "The cut isn't flat, but goes round some atoms.", "The slab is bare and stoichiometric. A learned potential (PET-OMat) chose its cut and starting positions, from which r²SCAN+rVV10 relaxed it, with its middle held. A reconstruction may have been missed.", "The remaining notes are on the crystal's structure and ground state.", "The gap of a halide in r²SCAN+rVV10 is typically 25 to 35% too narrow, by our tests."], "caution": "Some of these results are doubtful; see the notes after them.", "structure": {"cell": {"a": 9.436, "c": 7.162}, "sites": [["Sr", "2b", "1/3", "2/3", 0], ["Sr", "6c", 0.1964, 0.8036, 0.4313], ["O", "2b", "1/3", "2/3", 0.3271], ["Cl", "6c", 0.1401, 0.8599, 0.0387], ["Cl", "6c", 0.4672, 0.5328, 0.7196]], "relaxed_in": "r²SCAN+rVV10", "starting_structure": "a measured one from the Crystallography Open Database", "slab": {"atoms": 132, "thickness_A": 18.5, "surface_cell": {"a": 7.16, "b": 24.97, "gamma": 90.0}}}, "values": {"surface_energy_J_per_m2": 0.4, "ionisation_energy_eV": 6.64, "electron_affinity_eV": 1.32, "ionisation_energy_hse06_eV": 7.35, "electron_affinity_hse06_eV": 1.18, "gap_at_face_eV": 5.15, "empty_surface_states_below_conduction_bottom_eV": 0.17, "tensile_surface_stress_averaged_over_directions_N_per_m": 0.2, "outer_atoms_move_out_from_slab_middle_A": {"Cl": -0.03}}, "ground_state": {"method": "r²SCAN+rVV10", "program": "dft", "energy_above_hull_meV_per_atom": 0, "magnetic_order": "none"}, "notes_on_the_results": {"notes": ["The lowest of the face's empty states lies only 1.49 eV under the vacuum level, and so may reach well outside the face.", "The cut breaks 13.4 Sr–Cl (2.96 to 3.26 Å) bonds per nm², besides 3.4 Sr–Cl (3.62 Å) contacts, for the two new faces together."]}, "run_times": {"this_property": ["The learned potential PET-OMat, first guess at the structure, which DFT may not use (22 atoms): 9 s on 4 vCPUs (AMD EPYC).", "The learned potential PET-OMat, screening and relaxations of candidate slabs, 3 runs (at most 128 atoms): from 91 s (1 face) to 4.6 min (12 faces) on 16 vCPUs (AMD EPYC), summing to 7.7 min.", "r²SCAN+rVV10 relaxation in a fixed cell, 6 runs (cell with vacuum): from 53 s (110 atoms, 3 k-points, 5 steps) to 2.9 min (132 atoms, 3 k-points, 5 steps) on 16 vCPUs, summing to 8.7 min.", "r²SCAN+rVV10 single point, 8 runs (cell with vacuum): from 26 s (44 atoms, 9 k-points) to 85 s (110 atoms, 6 k-points) on 16 vCPUs (Intel Xeon), summing to 7.6 min.", "r²SCAN+rVV10 single point, 4 runs: from 29 s (22 atoms, 3×3×3 k-mesh) to 86 s (44 atoms, 4 k-points, cell with vacuum) on 4 vCPUs (Intel Xeon), summing to 3.0 min.", "r²SCAN+rVV10 single point with band energies, 3 runs (cell with vacuum): from 2.9 min (66 atoms, 9 k-points, bands at 14 k-points) to 9.8 min (132 atoms, 3 k-points, bands at 10 k-points) on 16 vCPUs (Intel Xeon), summing to 18 min.", "r²SCAN+rVV10 single point with band energies, 2 runs (22 atoms, bands at 1 k-point): 19 s (12 k-points) and 27 s (3×3×3 k-mesh) on 4 vCPUs (Intel Xeon).", "HSE06 single point with band energies (22 atoms, 12 k-points, bands at 2 k-points): 39 s on 16 vCPUs (Intel Xeon).", "HSE06 single point, 3 runs (cell with vacuum): from 86 s (44 atoms, 4 k-points) to 4.0 min (88 atoms, 2 k-points) on 16 vCPUs (Intel Xeon), summing to 7.3 min.", "Together these used 14 vCPU-hours.", "These runs were for 3 cuts of its faces together."]}}